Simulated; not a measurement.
{"formula": "CeRuGeSi", "space_group": "P2_1/m", "property": "band gap", "method": {"name": "HSE06, without phonons or spin–orbit coupling", "program": "dft", "known_error": "In our tests HSE06 closed several narrow gaps, of up to 0.3 eV, and an optical one of 0.75 eV. A zero can also be false where the real crystal has a lower symmetry."}, "notes": ["The remaining notes are on the crystal's structure and ground state.", "r²SCAN leaves the 4f electron of trivalent Ce at the Fermi level, which can make an insulator a metal. A partly filled 4f shell has several states in r²SCAN, and a calculation can end in one that is up to 0.1 eV per atom above the lowest.", "r²SCAN can give a metal moments that are too large, or that the real one lacks, and can choose the wrong order."], "values": {"band_gap_eV": 0.0}, "structure": {"cell": {"a": 4.459, "b": 4.17, "c": 8.427, "beta": 102.57}, "sites": [["Ce", "2e", 0.1034, 0.25, 0.2077], ["Ru", "2e", 0.3826, 0.25, 0.6065], ["Ge", "2e", 0.4466, 0.25, 0.9037], ["Si", "2e", 0.8321, 0.25, 0.5039]], "relaxed_in": "r²SCAN", "starting_structure": "a guess, made by putting other elements into another crystal's structure, and relaxing or resizing it with learned potentials"}, "ground_state": {"method": "r²SCAN", "program": "dft", "energy_above_hull_meV_per_atom": 0, "band_gap_eV": 0.0, "magnetic_order": "antiferromagnetic"}, "run_times": {"this_property": ["HSE06 single point with band energies, 2 runs (16 atoms, 48 k-points, bands at 12 k-points, spin-polarised): 20 to 57 min each on 16 vCPUs (Intel Xeon).", "PBEsol+U single point, 2 runs (16 atoms, 12 k-points, spin-polarised): 16 s to 2.5 min each on 4 vCPUs (Intel Xeon).", "PBEsol+U search for the lowest filling of the orbitals (16 atoms, 12 k-points, spin-polarised, light settings): 56 s on 4 vCPUs (Intel Xeon).", "Together these used 21 vCPU-hours."]}}